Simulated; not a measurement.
{"material": "amorphous Si₈₁N₁₉ at 2.289 g/cm³", "family": "covalent amorphous films", "design": {"base": "Si", "second": "N", "second_percent": 19, "third": null, "third_percent": 0, "fourth": null, "fourth_percent": 0, "packing": 92}, "nominal_atomic_percent": {"N": 19.0, "Si": 81.0}, "method": "One cell of this glass, which learned potentials quenched from the melt and DFT then relaxed. One cell's values scatter about the glass's. Springs hindered gas molecules from forming while it was hot, and where there is Si they also hinder any O from bonding to C or H. The density is an input. So fast a quench leaves far more dangling bonds than a real film has, and the composition may really crystallise or unmix. VASP then calculated the cells in r²SCAN+rVV10 at one k-point, without spin. A cell counts as relaxed if no force is over 0.15 eV/Å. A learned potential proposes how the ions follow a strain or a field, and directions in which it slides are pinned. That can leave one cell's modulus a fifth too high. The moduli are Voigt's averages, an upper bound. Neighbours are counted within 0.4 Å of the sum of their covalent radii but not across four-membered rings, and their means are over the atoms other than hydrogen. The mean bond length averages each kind of bond's median, and leaves out bonds to hydrogen. The formation energy is from the elements' crystals and molecules, whose runs had their own cutoff and k-meshes, with no correction. The electrons' responses are plain r²SCAN's. ε∞ and the Born charges are from our DFT code, by perturbation theory on a 6×6×6 mesh, and the ions' part of κ from its r²SCAN+rVV10 forces at one k-point, all with the cells as VASP had relaxed them. VASP's spectrum, of independent electrons on a 2×2×2 mesh, serves only to test each cell's gap and ε∞. No index is given.", "check_against_measurements": {"summary": "Against measurements on deposited films, at their measured densities, this method's mean error, and its root-mean-square error in a change, were: Young's modulus 15% high and 31% (9 cases, and 4 with no value); index 31% high and 76% (10 cases, and 7 with no value); dielectric constant κ 4% low and 23% (13 cases, and 1 with no value). Over amorphous materials of all sorts, they were 1% high and 2% for 50 bond lengths, and 1% high and 13% for 53 coordination numbers. The index did no better than predicting no change. No formation energy or thermal conductivity was compared. Those cases had ε∞, the Born charges and the forces from VASP, so κ with our DFT code's hasn't been compared with measurements.", "properties": {"Young's modulus": {"bar": "missed, with an error in a change of 31%, against a bar of 22% and 143% for predicting no change", "least_change_taken_as_resolved": "37%"}, "dielectric constant κ": {"bar": "missed, with an error in a change of 23%, against a bar of 15% and 40% for predicting no change", "least_change_taken_as_resolved": "27%"}, "mean bond length": {"bar": "missed, with an error in a change of 2.7% among films, against a bar of 2% and 22% for predicting no change", "least_change_taken_as_resolved": "4%"}, "mean coordination number": {"bar": "missed, with an error in a change of 13% (15% among films), against a bar of 10% and 69% for predicting no change", "least_change_taken_as_resolved": "17%"}}, "failed": {"refractive index": "an error in a change of 76%, against a bar of 3.5% and 18% for predicting no change"}}, "atoms_in_the_cell": {"N": 20, "Si": 83}, "density_g_per_cm3": 2.289, "youngs_modulus_gpa": 127.229, "mean_coordination": 3.767, "mean_bond_length_angstrom": 2.205, "formation_energy_ev_per_atom": -0.119, "pressure_gpa": -4.597, "static_dielectric_constant": 16.096, "bulk_modulus_gpa": 72.214, "shear_modulus_gpa": 52.733, "electronic_dielectric_constant": 13.827, "hse06_gap_between_levels_at_gamma_ev": 0.934, "failures": [], "structure_from_the_learned_potential": {"cubic_cell_side_angstrom": 12.373, "positions_angstrom": {"N": [[5.35, 11.594, 8.143], [8.767, 0.675, 5.561], [6.746, 9.201, 8.772], [4.523, 8.036, 10.098], [1.781, 2.775, 6.759], [5.885, 0.116, 5.585], [3.525, 10.711, 5.538], [2.296, 0.015, 7.575], [5.875, 0.959, 10.304], [2.277, 9.521, 7.878], [7.292, 1.276, 7.876], [3.096, 0.912, 5.005], [1.419, 5.599, 11.3], [5.605, 9.136, 6.21], [3.48, 0.445, 10.117], [7.687, 10.84, 6.74], [4.47, 1.892, 7.253], [7.0, 8.361, 11.54], [5.297, 10.552, 10.823], [4.887, 11.762, 3.135]], "Si": [[1.587, 7.471, 1.992], [3.741, 10.847, 2.098], [10.076, 10.012, 11.214], [3.561, 8.556, 3.002], [9.635, 5.358, 2.319], [5.591, 4.916, 8.86], [11.099, 10.557, 7.778], [11.464, 2.278, 0.726], [2.609, 4.174, 5.985], [11.774, 9.218, 9.624], [9.631, 9.245, 4.783], [1.982, 12.366, 9.342], [6.232, 10.238, 7.476], [8.069, 7.52, 4.237], [10.387, 2.973, 6.432], [1.717, 9.888, 9.545], [12.044, 5.285, 11.431], [2.162, 5.511, 9.731], [10.029, 1.504, 4.621], [2.86, 1.398, 6.687], [6.038, 6.185, 4.311], [6.559, 7.667, 6.091], [11.153, 3.035, 10.852], [8.731, 8.027, 11.508], [5.155, 6.946, 2.113], [5.753, 0.701, 7.232], [3.171, 8.578, 11.121], [8.564, 10.838, 3.458], [2.176, 0.212, 1.717], [4.269, 5.315, 0.588], [11.847, 8.843, 4.305], [11.369, 6.784, 9.623], [8.989, 12.102, 10.727], [10.458, 0.201, 8.856], [8.005, 4.815, 8.702], [5.223, 4.012, 11.086], [12.367, 1.5, 9.411], [7.456, 1.167, 9.641], [2.221, 10.871, 6.705], [6.497, 4.037, 5.243], [4.8, 3.623, 6.932], [0.072, 10.7, 5.745], [4.081, 3.535, 2.124], [4.371, 12.061, 4.777], [0.228, 3.009, 7.593], [4.064, 6.789, 8.974], [7.853, 0.823, 0.545], [7.967, 8.906, 2.326], [6.176, 2.905, 3.148], [7.933, 8.106, 8.035], [1.35, 6.198, 6.451], [4.544, 10.058, 0.022], [10.443, 11.902, 2.545], [11.379, 10.749, 0.722], [2.814, 7.971, 7.18], [0.403, 0.278, 0.184], [9.736, 5.875, 4.668], [5.784, 0.658, 2.174], [3.975, 1.503, 0.915], [1.795, 1.279, 3.81], [12.065, 6.522, 4.79], [8.646, 4.529, 6.325], [0.808, 5.459, 2.976], [8.773, 3.103, 10.202], [4.037, 9.044, 5.435], [6.252, 8.578, 0.755], [11.688, 4.612, 1.352], [9.689, 7.586, 1.329], [7.332, 3.111, 12.07], [0.353, 5.297, 8.314], [9.564, 1.734, 2.074], [9.041, 6.734, 9.538], [2.265, 3.689, 3.66], [8.033, 3.662, 1.859], [4.437, 1.726, 10.981], [4.977, 11.915, 9.813], [2.412, 6.636, 12.323], [11.978, 0.179, 4.306], [9.083, 9.788, 6.933], [8.951, 1.239, 7.217], [11.879, 8.718, 1.903], [7.525, 11.847, 5.322], [5.96, 9.015, 10.274]]}}, "structure_relaxed_by_dft": {"cubic_cell_side_angstrom": 12.373, "positions_angstrom": {"N": [[5.36, 11.6, 8.137], [8.775, 0.678, 5.57], [6.724, 9.17, 8.749], [4.512, 8.056, 10.121], [1.79, 2.793, 6.772], [5.906, 0.125, 5.592], [3.519, 10.742, 5.502], [2.301, 0.027, 7.559], [5.848, 0.983, 10.255], [2.303, 9.557, 7.871], [7.322, 1.279, 7.896], [3.126, 0.952, 5.01], [1.391, 5.663, 11.368], [5.613, 9.164, 6.173], [3.47, 0.419, 10.121], [7.695, 10.846, 6.753], [4.491, 1.912, 7.253], [7.024, 8.374, 11.532], [5.323, 10.563, 10.824], [4.914, 11.798, 3.132]], "Si": [[1.559, 7.501, 2.039], [3.769, 10.886, 2.083], [10.116, 9.982, 11.215], [3.573, 8.578, 2.974], [9.651, 5.304, 2.304], [5.516, 4.959, 8.775], [11.106, 10.558, 7.782], [11.504, 2.252, 0.785], [2.623, 4.183, 5.958], [11.79, 9.183, 9.606], [9.582, 9.208, 4.836], [1.97, 0.01, 9.334], [6.228, 10.247, 7.466], [8.083, 7.472, 4.178], [10.434, 2.977, 6.441], [1.713, 9.91, 9.542], [12.04, 5.31, 11.446], [2.351, 5.275, 9.914], [10.088, 1.473, 4.678], [2.875, 1.418, 6.695], [6.041, 6.176, 4.284], [6.562, 7.705, 6.029], [11.124, 3.031, 10.907], [8.756, 8.012, 11.471], [5.172, 6.934, 2.048], [5.775, 0.722, 7.244], [3.158, 8.62, 11.141], [8.585, 10.819, 3.472], [2.207, 0.242, 1.709], [4.196, 5.321, 0.522], [11.795, 8.802, 4.349], [11.395, 6.738, 9.597], [8.984, 12.054, 10.732], [10.466, 0.199, 8.881], [7.948, 4.766, 8.763], [4.354, 4.115, 10.675], [12.369, 1.492, 9.439], [7.455, 1.16, 9.669], [2.228, 10.887, 6.691], [6.528, 3.987, 5.228], [4.808, 3.642, 6.877], [0.082, 10.67, 5.747], [4.076, 3.542, 2.08], [4.389, 12.096, 4.775], [0.244, 3.027, 7.629], [3.995, 6.856, 8.958], [7.921, 0.931, 0.592], [8.009, 8.893, 2.306], [6.201, 2.914, 3.126], [7.931, 8.091, 8.028], [1.387, 6.213, 6.489], [4.565, 10.083, 0.02], [10.49, 11.846, 2.576], [11.418, 10.752, 0.731], [2.847, 8.006, 7.156], [0.463, 0.267, 0.144], [9.729, 5.82, 4.67], [5.822, 0.671, 2.168], [4.026, 1.515, 0.877], [1.821, 1.272, 3.814], [12.054, 6.486, 4.847], [8.635, 4.493, 6.357], [0.79, 5.466, 2.998], [8.703, 3.095, 10.338], [4.032, 9.075, 5.395], [6.277, 8.594, 0.749], [11.709, 4.606, 1.35], [9.728, 7.544, 1.304], [7.121, 3.084, 12.119], [0.508, 5.256, 8.395], [9.652, 1.722, 2.198], [9.05, 6.691, 9.508], [2.261, 3.689, 3.642], [8.056, 3.595, 1.806], [4.411, 1.742, 10.938], [4.971, 11.915, 9.806], [2.36, 6.722, 12.371], [12.024, 0.139, 4.3], [9.081, 9.792, 6.974], [8.968, 1.246, 7.223], [11.856, 8.73, 1.95], [7.537, 11.848, 5.333], [5.958, 9.009, 10.269]]}}, "run_times": ["melt and quenches on learned NEPs in LAMMPS, and an anneal on PET-MAD-S 1.6, 6 runs (97 to 104 atoms): 3,228 to 4,274 s each on 4 vCPUs (AMD EPYC).", "r²SCAN response to a field in our DFT code (103 atoms): 140 s on one H100.", "r²SCAN+rVV10 force constants in our DFT code, along moves proposed by the learned potential PET-MAD-S 1.6 (103 atoms): 184 s on 8 vCPUs (AMD EPYC)."]}